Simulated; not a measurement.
{"formula": "Li3PaPu2S6", "space_group": "C2/m", "property": "Bader charges", "method": {"name": "r²SCAN, with Bader's analysis of the density", "program": "our DFT code", "known_error": "In our tests on over 100 crystals, our DFT code's and VASP's mean charges of an element differed by 0.01 e in the median, and by about 0.3 e at most, in perchlorates, where our DFT code's match a calculation with all the electrons."}, "notes": ["A Bader charge is not an oxidation state: in a salt it's usually smaller, and in an alloy it also counts how the atoms share the space.", "Our own script averages the atoms' charges, and gives any maximum of the density on a bond between two like atoms of a non-metal or metalloid to those atoms.", "Electrons between the atoms, as in an electride, count as an atom's unless the density has a maximum there.", "The values leave out spin–orbit coupling.", "The remaining notes are on the crystal's structure and ground state.", "Few compounds of Pa have been made, so a missing competing phase is likelier than usual.", "A partly filled 5f shell has several states in r²SCAN, and a calculation can end in one that is up to 0.1 eV per atom above the lowest, with another gap and another ranking of the magnetic orders.", "The ground state's moments on protactinium and plutonium are the spins alone, without the orbital moments that spin–orbit coupling brings. The real moments on protactinium and plutonium, and their order, may be quite different, or they may vanish.", "r²SCAN puts the filled 5f levels of protactinium and plutonium too high and the empty ones too low, which can close a gap, and then makes its magnetic order unreliable.", "r²SCAN can give a metal moments that are too large, or that the real one lacks, and can choose the wrong order."], "caution": "The crystal's structure or ground state is in some doubt; see the notes after the results.", "structure": {"cell": {"a": 6.918, "b": 12.082, "c": 6.594, "beta": 110.43}, "sites": [["Li", "2a", 0, 0, 0], ["Li", "4g", 0, 0.3379, 0], ["Pa", "2d", 0, 0.5, 0.5], ["Pu", "4h", 0, 0.1672, 0.5], ["S", "4i", 0.2566, 0, 0.7509], ["S", "8j", 0.2454, 0.3384, 0.7552]], "relaxed_in": "r²SCAN", "starting_structure": "a calculated one from the Alexandria database"}, "values": {"mean_charges_e": {"Li": 0.91, "Pa": 2.16, "Pu": 1.67, "S": -1.37}, "mean_basin_volumes_Å3": {"Li": 4.0, "Pa": 20.0, "Pu": 20.8, "S": 30.7}}, "ground_state": {"method": "r²SCAN", "program": "our DFT code", "energy_above_hull_meV_per_atom": 31, "magnetic_order": "ferromagnetic", "kind_of_order_is_decided_in_this_method": false}, "notes_on_the_results": {"notes": ["The remaining notes are on the crystal's structure and ground state.", "The magnetic order is undecided, since the lowest states are too close to rank with confidence."]}, "run_times": {"this_property": ["Our DFT code, r²SCAN single point with Bader charges (12 atoms, 392 k-points, spin-polarised): 8.7 min on 16 vCPUs (Intel Xeon)."]}}